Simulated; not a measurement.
{"formula": "Ta2O5", "space_group": "C2", "property": "surface energy and band edges", "of": {"face": "(0 0 1)", "termination": "O, with Ta at 1.70 Å beneath it as cut"}, "method": {"name": "r²SCAN on a slab, with HSE06 for the band edges that are marked so", "program": "dft", "known_error": "In our tests on ten faces, ionisation energies were on average 0.4 eV off in HSE06 and 0.8 in r²SCAN, and up to 1.1 and 1.7 too low (MgO), and seven faces' affinities 0.3 and 0.4 eV off on average, and up to 0.9 and 1.2; the surface energy is untested."}, "notes": ["The cut isn't flat, but goes round some atoms.", "The cut breaks 12.9 Ta–O (1.99 Å) bonds per nm², for the two new faces together.", "The slab is bare and stoichiometric. A learned potential (PET-OMat) chose its cut and starting positions, from which r²SCAN relaxed it, with its middle held. A reconstruction may have been missed.", "The values leave out spin–orbit coupling.", "The remaining notes are on the crystal's structure and ground state.", "The gap in r²SCAN is typically 20 to 30% too narrow, by our tests."], "caution": "Some of these results are doubtful; see the notes after them.", "structure": {"cell": {"a": 6.028, "b": 5.129, "c": 5.768, "beta": 118.21}, "sites": [["Ta", "4c", 0.1906, 0, 0.7938], ["O", "2a", 0, 0.7608, 0], ["O", "4c", 0.0751, 0.3295, 0.8522], ["O", "4c", 0.1751, 0.9763, 0.4597]], "relaxed_in": "r²SCAN", "starting_structure": "a calculated one from the Materials Project", "slab": {"atoms": 28, "thickness_A": 20.3, "surface_cell": {"a": 3.96, "b": 3.96, "gamma": 99.2}}}, "values": {"surface_energy_J_per_m2": 0.76, "ionisation_energy_eV": 9.64, "electron_affinity_eV": 6.77, "ionisation_energy_hse06_eV": 10.46, "electron_affinity_hse06_eV": 6.57, "gap_at_face_eV": 2.87, "tensile_surface_stress_averaged_over_directions_N_per_m": 2.0, "outer_atoms_move_out_from_slab_middle_A": {"O": -0.26}}, "measured": ["Measured on Ta2O5 (phase not stated): electron affinity 3.3 eV."], "ground_state": {"method": "r²SCAN", "program": "dft", "energy_above_hull_meV_per_atom": 413, "magnetic_order": "none"}, "notes_on_the_results": {"notes": ["Relaxing moves O atoms by up to 1.2 Å, so the values are of a face that has rearranged, and may no longer end as it was cut.", "The remaining notes are on the crystal's structure and ground state.", "The crystal lies 413 meV per atom above another structure of this formula, one built by analogy with a form of Nb₂O₅, in space group C2/c."]}, "run_times": {"this_property": ["The learned potential PET-OMat, first guess at the structure, which DFT may not use (7 atoms): 14 s on 4 vCPUs (AMD EPYC).", "The learned potential PET-OMat, screening and relaxations of candidate slabs, 4 runs (at most 128 atoms): from 73 s (1 face) to 7.5 min (13 faces) on 16 vCPUs (AMD EPYC), summing to 15 min.", "r²SCAN single point, 7 runs: from 15 s (28 atoms, 36 k-points, cell with vacuum) to 2.9 min (63 atoms, 70 k-points, cell with vacuum) on 16 vCPUs (AMD EPYC), summing to 7.9 min.", "r²SCAN single point, 5 runs: from 6 s (7 atoms, 180 k-points) to 21 s (21 atoms, 36 k-points, cell with vacuum) on 4 vCPUs (AMD EPYC), summing to 54 s.", "r²SCAN relaxation in a fixed cell, 2 runs (25 k-points, cell with vacuum): 14 s (21 atoms, 8 steps) and 16 s (28 atoms, 5 steps) on 16 vCPUs (AMD EPYC).", "r²SCAN single point with band energies (28 atoms, 36 k-points, bands at 34 k-points, cell with vacuum): 25 s on 16 vCPUs (AMD EPYC).", "r²SCAN single point with band energies, 2 runs (7 atoms, bands at 1 k-point): 6 s (98 k-points) and 7 s (147 k-points) on 4 vCPUs (AMD EPYC).", "HSE06 single point with band energies (7 atoms, 147 k-points, bands at 5 k-points): 19 s on 16 vCPUs (AMD EPYC).", "HSE06 single point (21 atoms, 16 k-points, cell with vacuum): 98 s on 16 vCPUs (AMD EPYC).", "Together these used 6.9 vCPU-hours.", "These runs were for 3 cuts of its faces together."]}}